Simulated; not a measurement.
{"series": "The residual resistivity of silicides with Ga on sites of Si, about 12 for each 100 of all the crystal's sites", "what_changes": "the host", "about": "These values are gathered from the members' own records, and the series may have further members that aren't given here. A pair of members is compared in the methods that have both. The methods disagree on it if two put it in opposite orders, each by more than any stated margin, and it's otherwise too close to tell if one is within that margin. Signs are counted likewise. A percentage is null where the mean size is within the margin. Agreement between methods doesn't show that they're right.", "quantities": [{"quantity": "the residual resistivity, in µΩ·cm", "methods_and_checks": ["The Kubo–Greenwood formula on plane-wave DFT in VASP, with our own extrapolation from an added scattering rate η to none, in three random supercells of about 200 sites, with their atoms at rest after relaxations by a learned potential and then PBEsol. The cells' scatter leaves a value unsure by several per cent or more, in all the methods alike, so close members' order is unsure. We didn't calculate whether a crystal would hold so much disorder. We compared about 680 of our results with about 3 defects for each 100 sites, in PBEsol, with the dilute limit by another method and program, which they needn't match exactly. In hosts with ample carriers, about 530 defects with no spin gave a median of 0.99 times that limit, with four fifths between 0.78 and 1.22 times, and all between 0.3 and 2.5. Another 70 weak scatterers, whose limit is under 5 µΩ·cm, gave 0.8 to 2.3 times, and 34 that were run with spin 0.2 to 1.9. In semimetals and other hosts with few carriers, 46 gave 0.1 to 3.3 times. That leaves out the cases that we call unresolved and ten whose guests lay in another place, and no larger amount was compared. The functionals share these errors, so their spread is no bound on them. This method narrowly passed its lab check on crystals. r²SCAN (or PBEsol, for three with moments) was off by a factor of 1.32 on average, where our limit for passing is 1.35, against the measured residual resistivities of 21 crystals with 2 to 26% of vacancies or solutes. It gave 0.6 to 1.3 times the measured value, but 3.5 times for one nitride whose perfect crystal is unstable. It put in the right order all ten pairs that differ only in amount, and whose measured values differ by over 20%. None had interstitials or exchanged atoms, and none was of NiAl, TiN, Ru, Mo, Rh or Ir."], "members": [{"member": "NiSi (MnP type), with 12.0 for each 100 of all its sites, which is 24% of its Si sites", "note": "In r²SCAN, PBEsol and LDA a higher range of η moves the value by over 20%. A cell changed its shape by 5%, which a film's surroundings might not allow.", "r²SCAN": 12.6, "PBEsol": 12.4, "LDA": 12.3}, {"member": "TiSi2 (C54), with 11.9 for each 100 of all its sites, which is 18% of its Si sites", "r²SCAN": 23.6, "PBEsol": 23.4, "LDA": 23.5}], "agreement": {"margin": 2.0, "all methods": {"on_each_member's_sign": {"agree": 2, "disagree": 0}, "on_each_pair's_order": {"agree": 1, "disagree": 0}}, "PBEsol against r²SCAN": {"on_each_member's_sign": {"agree": 2, "disagree": 0}, "on_each_pair's_order": {"agree": 1, "disagree": 0}, "mean_difference": -0.2, "mean_absolute_difference_as_percent_of_the_mean_size": 1.1, "mean_absolute_difference_in_changes_between_members_as_percent_of_their_mean_size": 0.0}, "LDA against r²SCAN": {"on_each_member's_sign": {"agree": 2, "disagree": 0}, "on_each_pair's_order": {"agree": 1, "disagree": 0}, "mean_difference": -0.2, "mean_absolute_difference_as_percent_of_the_mean_size": 1.1, "mean_absolute_difference_in_changes_between_members_as_percent_of_their_mean_size": 1.8}}}]}